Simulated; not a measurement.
{"series": "Guests put into the same voids of amorphous Ta₅₀C₂₅N₂₅, in which only the guest changes", "guest": "Sb", "host": "amorphous Ta₅₀C₂₅N₂₅", "what": "One extra Sb atom, put in turn into each cell's roomiest void and the roomiest that lies 4.5 Å or more from that, and the lowest way that was found out of the place in which it comes to rest. That can be the site of a host atom, which it has pushed away. These are single hops, often uphill or with neighbours moving too, and not a path across the film.", "method": "Plane-wave PAW DFT in our DFT code, in neutral cells at the host's own lattice, with a Gaussian smearing of 0.1 eV and no vibrational terms. r²SCAN relaxed the atoms to about 0.025 eV/Å, and ran climbing-image elastic bands to 0.06, at the one k-point (¼, ¼, ¼) and without the program's default test that a top has only one unstable direction. Its energies are single points with a search for lower electronic states, on a shifted 2×2×2 mesh, with a smooth cutoff centred on 510 eV, and are extrapolated to no smearing. PBEsol and RPBE have the same structures, scaled to the host's volume in that functional, with no relaxation or search of their own, so a very low barrier can come out negative. They start from r²SCAN's state, or for a foreign guest from V to Ni afresh, with a moment on it.", "search": "The learned potential PET-MAD-S 1.6 let the guest fall, up to six times, to any lower state that it found within 2 Å or behind a barrier under 0.3 eV. It then pulled it in up to 16 directions until it rested in a well 2 Å or more away, and relaxed up to six of those paths. r²SCAN ran up to four of the lowest. From r²SCAN's start, another learned potential then made bands to up to 32 points around the guest, and r²SCAN ran up to three of the lowest. Where r²SCAN met a lower start, both searches proposed again from there, for up to six rounds in all. r²SCAN's lowest band from the last start that moves the guest 1.8 Å or more is given, with any that ends in a well preferred. In 2 of the voids a like guest's result pointed to a much lower path or site, so its path, or its whole structure with this guest in its place, was tried too, with more rounds from any lower start. ", "definitions": "The solution energy is the cell's with the guest, less the host's and that of an atom of the guest's element. Where the host relaxed to a lower state once the guest was taken out, that state is the reference (host_settled_by_eV). The barrier is the path's top over its start, and the top over the element is the sum of those two. Any settling of the glass along the path counts in its top and end. Where the guest's resting place includes the chief moves of a still lower state, which the same cell reached once a guest was taken out in another run, that one is the reference (host_settled_in_another_run_by_eV). An element's reference is its crystal, relaxed in each functional: rhombohedral Sb. A rate is (kT/h) exp(−barrier/kT), with that prefactor assumed, for a guest that is already at the start. It ignores the hop back, and so is no rate of diffusion. Neighbours lie within 0.45 Å of the sum of the two covalent radii. Charges and volumes are Bader's, and are null where the program warned of unstable basins at or beside the guest, and for Be, whose charges proved erratic. Moments are Hirshfeld's, and in a host that is otherwise no magnet a small one on the cell alone may be an artefact. atoms_near lists those within 3.6 Å of the guest, by their x, y and z from it in Å. band is at the one k-point, and gives each image's distance of the guest from its start in Å, and its energy in eV. Of the other bands, an unfinished one was usually stopped as too high, so its top is no saddle, and one to no well ends under 0.05 eV below its top. band's_warnings are the program's own codes. estimated_change_at_a_relaxed_volume_eV comes from the pressures and the bulk modulus, and isn't included in any value.", "lab_check": "This missed its check. It rests on three loose measurements of Cu's activation energy, with a mark of 25% on average. The last probably includes the energy of solution, and our mean top over the element is 58% under it. We found no value that we could use for amorphous Ta–N, Ta–Si–N, Ti–Si–N, W–N or a carbide. In 32 scored cases in metallic glasses the same barrier was on average 53% off, and too low in all. So these single hops' barriers and rates shouldn't be taken for those of long-range diffusion. No solution energy was checked.", "known_errors": "Sites differ, so in nitrides and carbides a case's mean solution energy has a standard error of about 0.24 eV (34% of its typical size), and its mean barrier one of 0.23 eV (18%). In other hosts those are 0.16 eV (26%) and 0.18 eV (16%). A missed path leaves a barrier too high, and a missed site leaves a solution energy too high and usually its barrier too low. A settling of the glass that no run exposed counts as binding, and leaves a solution energy too low. The later rounds of the search lowered the first round's top by over 0.1 eV in 161 of 791 voids. In 5% of hops the motion across the top is chiefly the host's, so the barrier of the guest's own step may differ. In 15 cases, a search twice as hard from another seed moved 90 solution energies by a mean of 0.24 eV (31% of their mean size): 22 down and 14 up by over 0.1 eV, and at worst by 2.0. It moved 88 barriers by a mean of 0.29 eV (22% of their mean size): 22 down and 24 up by over 0.1 eV, and at worst by 2.5. It moved those 15 cases' mean barriers by a mean of 0.16 eV (12% of their mean size). Going from the one k-point to the mesh moved 1309 barriers of voids and vacancies by a mean of 0.05 eV (5% of their mean size), and a 3×3×3 mesh then moved 16 voids' barriers by a mean of 0.02 eV (1% of their mean size). VASP's r²SCAN, on the same structures, differed from 23 barriers by a mean of 0.005 eV (0.5% of their mean size). The test of a top's order left 13 voids' barriers unchanged, 12 of them in metallic glasses. Three more, in trial cells of nitrides, gave no comparison, as the repeat found a lower start. No larger cell was tried.", "the_host": {"cells": "3 periodic cells with no surface, chosen from four or five for a low energy and no strong Bragg peak, though so small a cell can be partly ordered or demixed. Learned potentials quenched them from the melt (NEP89, under 1 GPa, at about 800 K/ps; PET-MAD-S 1.6 at about 400 K/ps), with springs to keep hot anions from pairing. The learned PET-MAD-S 1.6 annealed each briefly and kept whichever of 370 or more local disturbances, swaps of unlike atoms among them, lowered it, and r²SCAN relaxed it to about zero stress. Such a glass can still settle further, and a deposited film can be more porous, less pure or crystalline.", "atoms_in_a_cell": {"C": 28, "N": 28, "Ta": 56}, "in_r²SCAN_without_spin": {"density_g_cm3": 13.26, "one_cell's_rough_bulk_modulus_GPa": 240, "states_at_the_Fermi_level_per_eV_and_atom": 0.29, "mean_Bader_charges_e": {"C": -1.75, "N": -1.7, "Ta": 1.73}}}, "over_the_voids": {"solution_energy_eV": {"count": 6, "mean": {"r²SCAN": 1.95, "PBEsol": 1.32, "RPBE": 1.9}, "r²SCAN's_range": [1.24, 2.94], "r²SCAN's_standard_error": 0.25, "methods'_agreement_beyond_0.05_eV": {"on_each_member's_sign": {"agree": 6, "disagree": 0}, "on_each_pair's_order": {"agree": 11, "disagree": 3, "too_close_to_tell": 1}}}, "barrier_eV": {"count": 6, "mean": {"r²SCAN": 2.68, "PBEsol": 2.83, "RPBE": 2.46}, "r²SCAN's_range": [4.11], "r²SCAN's_standard_error": 0.35, "methods'_agreement_beyond_0.05_eV": {"on_each_member's_sign": {"agree": 6, "disagree": 0}, "on_each_pair's_order": {"agree": 13, "disagree": 1, "too_close_to_tell": 1}}}, "top_over_the_element_eV": {"count": 6, "mean": {"r²SCAN": 4.63, "PBEsol": 4.15, "RPBE": 4.36}, "r²SCAN's_range": [3.71, 5.35], "r²SCAN's_standard_error": 0.27, "methods'_agreement_beyond_0.05_eV": {"on_each_member's_sign": {"agree": 6, "disagree": 0}, "on_each_pair's_order": {"agree": 11, "disagree": 0, "too_close_to_tell": 4}}}}, "voids": [{"cell": 1, "solution_energy_eV": {"r²SCAN": 1.64, "PBEsol": 0.7, "RPBE": 1.64}, "barrier_eV": {"PBEsol": 3.2}, "top_over_the_element_eV": {"PBEsol": 3.9, "RPBE": 4.61}, "end_over_start_eV": {"PBEsol": 2.78, "RPBE": 2.62}, "log10_of_the_hop's_rate_per_s": {"100 °C": {"r²SCAN": -31.3, "PBEsol": -30.3, "RPBE": -27.2, "spread": 4.1}, "400 °C": {"r²SCAN": -11.3, "PBEsol": -10.8, "RPBE": -9.1, "spread": 2.2}}, "in_r²SCAN": {"start's_distance_from_the_void_Å": 1.7, "at_the_start": {"neighbours": {"Ta": {"count": 8, "shortest_Å": 2.8, "mean_Å": 3.04}}, "charge_e": -0.86, "volume_Å³": 26.7, "moment_μB": 0.0, "atoms_near": "Ta -2.16 -0.25 1.76; Ta 1.61 -1.31 -1.89; N -0.85 1.77 2.22; Ta 0.81 0.07 2.86; Ta 1.06 -2.54 1.16; C 0.63 0.33 -2.92; Ta 0.93 2.70 1.10; Ta -0.48 2.03 -2.25; C 2.38 -0.96 1.73; Ta -2.06 2.51 0.48; N -3.20 0.72 0.10; Ta -1.67 -2.84 -0.15; N -0.88 -1.10 3.10; N 3.24 -0.22 -1.42; C 2.90 2.00 0.49; C -0.43 3.52 -0.41"}, "host_atoms_displaced_over_1_Å_at_the_start": {"C": 3, "N": 1, "Ta": 1}, "rise_in_the_cell's_pressure_on_insertion_GPa": 1.01, "estimated_change_at_a_relaxed_volume_eV": {"solution_energy": -0.02, "barrier": -0.23}, "at_the_top": {"neighbours": {"Ta": {"count": 5, "shortest_Å": 2.61, "mean_Å": 2.92}}, "charge_e": -0.52, "volume_Å³": 27.8, "moment_μB": 0.0, "atoms_near": "Ta 0.21 -0.48 2.56; Ta 1.33 0.89 -2.11; Ta -2.35 -1.26 0.23; C 1.66 1.31 1.90; N -2.34 -0.38 -1.73; Ta 3.05 0.73 0.47; N 0.08 -0.61 -3.13; C -1.37 -2.00 2.13; C 3.07 -0.86 -0.91; C -1.42 -3.01 -0.60; Ta -1.14 -2.15 -2.47; C 0.03 2.42 -2.56; N 2.62 2.06 -1.17; Ta 2.72 -2.09 0.97; Ta 1.83 -1.76 -2.51"}, "moving_most_across_the_top": "the guest", "at_the_end": {"neighbours": {"Ta": {"count": 7, "shortest_Å": 2.63, "mean_Å": 2.91}}, "charge_e": -0.66, "volume_Å³": 26.4, "moment_μB": 0.0}, "jump_Å": 2.85, "neighbours_left_behind": 5, "other_atoms_that_moved_over_1_Å": ["C 1.9", "C 1.2", "N 1.1", "N 1.0", "Ta 1.0"], "band": [[0.0, 0.0], [0.0, 0.13], [0.3, 1.03], [0.5, 1.89], [0.8, 2.37], [0.8, 2.5], [0.8, 2.54], [1.1, 2.84], [1.4, 3.01], [2.2, 3.3], [2.9, 3.06]], "other_bands'_tops_eV": ["5.41", "7.98 (unfinished)"], "moved_with_spin": false, "rise_in_the_cell's_pressure_from_start_to_top_GPa": 2.66}}, {"cell": 1, "solution_energy_eV": {"r²SCAN": 1.61, "PBEsol": 0.49, "RPBE": 1.8}, "barrier_eV": {"r²SCAN": 2.1, "PBEsol": 2.11, "RPBE": 1.76}, "top_over_the_element_eV": {"r²SCAN": 3.71, "PBEsol": 2.6, "RPBE": 3.56}, "end_over_start_eV": {"PBEsol": 1.13, "RPBE": 0.87}, "log10_of_the_hop's_rate_per_s": {"100 °C": {"r²SCAN": -15.5, "PBEsol": -15.6, "RPBE": -10.9, "spread": 4.7}, "400 °C": {"r²SCAN": -2.6, "PBEsol": -2.6, "RPBE": 0.0, "spread": 2.6}}, "in_r²SCAN": {"start's_distance_from_the_void_Å": 2.1, "at_the_start": {"neighbours": {"Ta": {"count": 8, "shortest_Å": 2.71, "mean_Å": 2.94}}, "charge_e": -0.72, "volume_Å³": 23.6, "moment_μB": 0.0, "atoms_near": "Ta -0.45 1.68 -2.08; Ta 2.01 -0.05 1.84; Ta 2.39 -0.12 -1.32; Ta -1.25 -1.13 2.16; C 0.05 0.45 2.86; Ta -2.08 -1.97 -0.77; C 2.43 -1.70 0.11; N -2.81 -0.69 0.78; C -1.74 -0.16 -2.53; Ta 0.59 -2.93 -0.80; Ta 1.97 2.51 0.26; N -2.12 2.43 -0.75; Ta -3.12 0.61 -1.03; C 1.35 0.83 -3.14"}, "host_atoms_displaced_over_1_Å_at_the_start": {"C": 3, "N": 4, "Ta": 2}, "rise_in_the_cell's_pressure_on_insertion_GPa": 0.15, "estimated_change_at_a_relaxed_volume_eV": {"solution_energy": 0.0, "barrier": -0.18}, "at_the_top": {"neighbours": {"Ta": {"count": 6, "shortest_Å": 2.58, "mean_Å": 2.73}}, "charge_e": -0.97, "volume_Å³": 25.5, "moment_μB": 0.0, "atoms_near": "Ta -1.67 1.55 1.20; Ta 0.66 -0.87 -2.34; Ta 2.68 -0.43 0.26; Ta -1.91 -1.87 0.69; Ta 1.61 2.26 0.66; Ta -2.09 0.48 -1.92; N 1.98 0.77 2.07; C -2.08 -0.36 2.18; N 2.14 -1.86 -1.10; C 2.91 1.39 -0.82; N -0.15 -2.89 1.75; C -0.31 2.98 1.60; N -2.85 1.95 -0.41; C -3.22 -1.06 -0.88"}, "moving_most_across_the_top": "the guest", "at_the_end": {"neighbours": {"Ta": {"count": 7, "shortest_Å": 2.63, "mean_Å": 2.85}}, "charge_e": -1.0, "volume_Å³": 25.8, "moment_μB": 0.0}, "jump_Å": 2.87, "neighbours_left_behind": 4, "other_atoms_that_moved_over_1_Å": ["N 1.4", "Ta 1.1"], "band": [[0.0, 0.0], [0.3, 0.33], [0.5, 0.44], [0.7, 0.51], [1.1, 0.88], [1.9, 1.82], [2.7, 2.24], [3.0, 1.89], [2.9, 1.63], [2.9, 1.11], [2.9, 0.99]], "other_bands'_tops_eV": ["2.96 (unfinished)", "3.43 (unfinished)", "4.48 (unfinished)"], "moved_with_spin": false, "rise_in_the_cell's_pressure_from_start_to_top_GPa": 2.91}}, {"cell": 2, "solution_energy_eV": {"r²SCAN": 2.94, "PBEsol": 2.63, "RPBE": 2.8}, "barrier_eV": {"r²SCAN": 2.02, "PBEsol": 2.44, "RPBE": 1.87}, "top_over_the_element_eV": {"r²SCAN": 4.96, "PBEsol": 5.07, "RPBE": 4.67}, "end_over_start_eV": {"r²SCAN": 1.77, "PBEsol": 2.33, "RPBE": 1.74}, "log10_of_the_hop's_rate_per_s": {"100 °C": {"r²SCAN": -14.4, "PBEsol": -20.1, "RPBE": -12.3, "spread": 7.8}, "400 °C": {"r²SCAN": -2.0, "PBEsol": -5.1, "RPBE": -0.8, "spread": 4.3}}, "in_r²SCAN": {"start's_distance_from_the_void_Å": 1.2, "at_the_start": {"neighbours": {"N": {"count": 1, "shortest_Å": 2.5, "mean_Å": 2.5}, "Ta": {"count": 8, "shortest_Å": 2.61, "mean_Å": 2.9}}, "charge_e": -0.61, "volume_Å³": 21.2, "moment_μB": 0.0, "atoms_near": "N -1.47 0.60 1.93; C 0.88 -0.12 -2.45; Ta 1.89 1.78 0.23; Ta -0.77 -1.41 -2.17; Ta -2.33 -1.15 0.97; Ta 2.35 -1.14 -1.04; Ta 0.58 -2.70 0.60; Ta 0.24 -0.53 2.81; Ta -0.74 1.62 -2.54; C 1.74 1.03 2.41; C -2.32 1.97 -0.94; N -2.71 -1.58 -1.10; Ta -0.98 3.36 -0.16; N -0.34 -3.30 -1.30; N 0.77 3.34 1.04; Ta -0.23 2.27 2.78"}, "host_atoms_displaced_over_1_Å_at_the_start": {"C": 3}, "rise_in_the_cell's_pressure_on_insertion_GPa": 3.69, "estimated_change_at_a_relaxed_volume_eV": {"solution_energy": -0.1, "barrier": -0.34}, "at_the_top": {"neighbours": {"C": {"count": 2, "shortest_Å": 2.41, "mean_Å": 2.48}, "Ta": {"count": 7, "shortest_Å": 2.58, "mean_Å": 2.93}}, "charge_e": -0.34, "volume_Å³": 21.4, "moment_μB": 0.0, "atoms_near": "C 0.29 0.99 2.18; C -0.56 0.41 -2.46; Ta -1.01 -0.59 2.30; Ta 0.17 2.20 -1.34; Ta 1.07 -1.22 -2.06; Ta -0.85 -2.74 -0.15; Ta 2.25 -1.39 1.23; N -2.73 0.50 1.17; C 1.29 -2.78 -0.36; N -0.71 3.22 0.31; C -0.70 -2.65 1.90; Ta 2.37 1.95 1.54; Ta -1.71 2.21 2.07; C 2.35 2.52 -0.51; Ta -1.86 -1.26 -2.75; C 0.57 2.18 2.78; C 2.57 -2.39 -0.76"}, "moving_most_across_the_top": "the guest", "at_the_end": {"neighbours": {"C": {"count": 1, "shortest_Å": 2.24, "mean_Å": 2.24}, "Ta": {"count": 7, "shortest_Å": 2.62, "mean_Å": 2.86}}, "charge_e": -0.39, "volume_Å³": 21.4, "moment_μB": 0.0}, "jump_Å": 2.25, "neighbours_left_behind": 5, "other_atoms_that_moved_over_1_Å": ["C 1.2", "Ta 1.1", "C 1.0", "C 1.0"], "band": [[0.0, 0.0], [0.0, 0.37], [0.1, 0.44], [0.2, 0.9], [0.5, 1.35], [1.0, 1.86], [1.5, 2.16], [2.0, 2.01], [2.2, 1.91]], "other_bands'_tops_eV": ["3.17 (unfinished)", "3.79 (unfinished)", "4.85 (unfinished)"], "moved_with_spin": false, "rise_in_the_cell's_pressure_from_start_to_top_GPa": 2.47}}, {"cell": 2, "doubts": ["Some of these results are doubtful; see the notes after them."], "solution_energy_eV": {"r²SCAN": 2.29, "PBEsol": 2.13, "RPBE": 2.03}, "barrier_eV": {"r²SCAN": 2.63, "PBEsol": 2.82, "RPBE": 2.57}, "top_over_the_element_eV": {"PBEsol": 4.96, "RPBE": 4.6}, "end_over_start_eV": {"r²SCAN": 2.17, "PBEsol": 2.32, "RPBE": 2.17}, "log10_of_the_hop's_rate_per_s": {"100 °C": {"r²SCAN": -22.6, "PBEsol": -25.2, "RPBE": -21.8, "spread": 3.4}, "400 °C": {"r²SCAN": -6.5, "PBEsol": -8.0, "RPBE": -6.1, "spread": 1.9}}, "in_r²SCAN": {"start's_distance_from_the_void_Å": 0.2, "at_the_start": {"neighbours": {"Ta": {"count": 8, "shortest_Å": 2.62, "mean_Å": 2.91}}, "charge_e": -0.68, "volume_Å³": 21.6, "moment_μB": 0.0}, "host_atoms_displaced_over_1_Å_at_the_start": {"N": 1}, "rise_in_the_cell's_pressure_on_insertion_GPa": 5.19, "estimated_change_at_a_relaxed_volume_eV": {"solution_energy": -0.28, "barrier": -0.07}, "at_the_top": {"neighbours": {"C": {"count": 1, "shortest_Å": 2.28, "mean_Å": 2.28}, "Ta": {"count": 9, "shortest_Å": 2.64, "mean_Å": 3.04}}, "charge_e": -0.57, "volume_Å³": 23.5, "moment_μB": 0.0, "atoms_near": "C -0.01 2.03 -1.04; Ta -1.55 0.20 2.12; Ta -0.55 -2.21 -1.50; Ta 2.71 1.04 0.16; C 1.42 2.06 -1.49; Ta -0.46 -2.45 1.56; Ta 1.33 0.04 2.63; Ta -0.09 0.78 -2.93; N -2.08 -2.35 -0.02; Ta -2.95 -0.58 -1.06; C 1.76 2.11 1.79; N 0.77 -3.23 -0.01; C -0.89 3.17 -0.67; Ta 2.58 -2.21 0.69; C -0.33 1.40 3.16; Ta 0.97 3.37 0.32"}, "moving_most_across_the_top": "C, 4.0 Å from the guest", "at_the_end": {"neighbours": {"C": {"count": 1, "shortest_Å": 2.3, "mean_Å": 2.3}, "Ta": {"count": 8, "shortest_Å": 2.62, "mean_Å": 2.97}}, "charge_e": -0.56, "volume_Å³": 23.1, "moment_μB": 0.0}, "jump_Å": 1.87, "neighbours_left_behind": 3, "other_atoms_that_moved_over_1_Å": ["C 2.0", "Ta 1.6", "N 1.4"], "band": [[0.0, 0.0], [0.5, 0.27], [1.0, 0.62], [1.2, 0.44], [1.4, 0.28], [1.5, 0.55], [1.6, 0.77], [1.8, 1.94], [1.9, 2.53], [1.9, 2.33], [1.9, 2.09]], "moved_with_spin": false, "rise_in_the_cell's_pressure_from_start_to_top_GPa": 0.47}, "notes_on_the_results": {"doubts": ["The motion across the top is chiefly that of other atoms, so the barrier of the hopping atom's own step may differ."]}}, {"cell": 3, "took_the_site_of_a_host_atom": "Ta", "solution_energy_eV": {"PBEsol": 1.11, "RPBE": 1.79}, "barrier_eV": {"PBEsol": 2.08, "RPBE": 1.79}, "top_over_the_element_eV": {"PBEsol": 3.19, "RPBE": 3.58}, "end_over_start_eV": {"PBEsol": 1.13, "RPBE": 0.9}, "log10_of_the_hop's_rate_per_s": {"100 °C": {"r²SCAN": -13.3, "PBEsol": -15.2, "RPBE": -11.2, "spread": 4.0}, "400 °C": {"r²SCAN": -1.3, "PBEsol": -2.4, "RPBE": -0.2, "spread": 2.2}}, "host_settled_in_another_run_by_eV": {"r²SCAN": 0.38}, "in_r²SCAN": {"start's_distance_from_the_void_Å": 2.1, "at_the_start": {"neighbours": {"C": {"count": 1, "shortest_Å": 2.4, "mean_Å": 2.4}, "Ta": {"count": 8, "shortest_Å": 2.86, "mean_Å": 3.1}}, "charge_e": -0.23, "volume_Å³": 25.0, "moment_μB": 0.0, "atoms_near": "C -1.63 0.09 1.76; Ta -1.31 -2.33 1.03; Ta 1.64 -1.35 1.98; Ta 0.11 1.30 2.60; Ta -2.84 -0.43 -0.49; N 2.82 0.16 0.95; N 1.31 -1.90 -2.00; N 2.49 0.52 -1.83; Ta 2.80 -1.27 -0.70; N -1.13 3.02 -0.22; Ta -2.42 2.04 1.03; Ta -1.83 2.07 -1.90; Ta 1.09 -0.27 -3.19; C -2.35 0.12 -2.51; C -1.24 -3.21 -0.93; C 1.44 2.74 1.81"}, "host_atoms_displaced_over_1_Å_at_the_start": {"C": 2, "N": 4, "Ta": 1}, "rise_in_the_cell's_pressure_on_insertion_GPa": 3.43, "estimated_change_at_a_relaxed_volume_eV": {"solution_energy": -0.19, "barrier": -0.13}, "at_the_top": {"neighbours": {"C": {"count": 1, "shortest_Å": 2.47, "mean_Å": 2.47}, "N": {"count": 1, "shortest_Å": 2.35, "mean_Å": 2.35}, "Ta": {"count": 9, "shortest_Å": 2.65, "mean_Å": 3.06}}, "charge_e": -0.09, "volume_Å³": 21.5, "moment_μB": 0.0, "atoms_near": "N 1.85 -1.33 -0.56; C -2.02 0.98 -1.02; Ta 1.73 0.31 -1.98; Ta -2.46 0.23 1.06; Ta 0.66 1.47 2.28; C -0.64 -2.77 0.61; Ta -0.67 -1.55 2.45; Ta -1.22 2.80 -0.30; Ta -0.81 1.10 -2.84; C 0.66 2.48 -1.96; C -1.11 0.71 3.03; N 3.09 1.14 -0.44; Ta -2.73 -0.83 -1.80; Ta 1.49 -2.96 0.73; Ta 3.29 -0.64 0.72; N -0.25 3.11 1.49"}, "moving_most_across_the_top": "C, 4.3 Å from the guest", "at_the_end": {"neighbours": {"C": {"count": 1, "shortest_Å": 2.25, "mean_Å": 2.25}, "Ta": {"count": 6, "shortest_Å": 2.7, "mean_Å": 2.85}}, "charge_e": -0.15, "volume_Å³": 21.9, "moment_μB": 0.0}, "jump_Å": 4.48, "neighbours_left_behind": 8, "other_atoms_that_moved_over_1_Å": ["C 2.0", "C 1.9", "Ta 1.8", "N 1.5", "C 1.4", "Ta 1.2"], "band": [[0.0, 0.0], [0.1, 0.55], [0.1, 1.04], [0.6, 1.75], [1.7, 1.35], [1.7, 1.86], [2.3, 0.4], [2.7, -0.04], [3.5, 0.64], [4.2, 0.71], [4.5, 0.94]], "band's_warnings": ["neb_end_point"], "other_bands'_tops_eV": ["2.09 (unfinished)", "2.66 (unfinished)"], "moved_with_spin": false, "rise_in_the_cell's_pressure_from_start_to_top_GPa": 0.98}}, {"cell": 3, "solution_energy_eV": {"r²SCAN": 1.24, "PBEsol": 0.87, "RPBE": 1.32}, "barrier_eV": {"r²SCAN": 4.11, "PBEsol": 4.34, "RPBE": 3.81}, "top_over_the_element_eV": {"r²SCAN": 5.35, "PBEsol": 5.21, "RPBE": 5.13}, "end_over_start_eV": {"r²SCAN": 3.47, "PBEsol": 3.91}, "log10_of_the_hop's_rate_per_s": {"100 °C": {"r²SCAN": -42.6, "PBEsol": -45.7, "RPBE": -38.5, "spread": 7.2}, "400 °C": {"r²SCAN": -17.6, "PBEsol": -19.3, "RPBE": -15.4, "spread": 3.9}}, "in_r²SCAN": {"start's_distance_from_the_void_Å": 1.6, "at_the_start": {"neighbours": {"C": {"count": 1, "shortest_Å": 2.1, "mean_Å": 2.1}, "Ta": {"count": 9, "shortest_Å": 2.79, "mean_Å": 3.12}}, "charge_e": 0.09, "volume_Å³": 21.4, "moment_μB": 0.0}, "host_atoms_displaced_over_1_Å_at_the_start": {"C": 1, "N": 2, "Ta": 1}, "rise_in_the_cell's_pressure_on_insertion_GPa": 3.0, "estimated_change_at_a_relaxed_volume_eV": {"solution_energy": -0.17, "barrier": -0.31}, "at_the_top": {"neighbours": {"N": {"count": 1, "shortest_Å": 2.41, "mean_Å": 2.41}, "Ta": {"count": 8, "shortest_Å": 2.61, "mean_Å": 3.06}}, "charge_e": -0.33, "volume_Å³": 24.0, "moment_μB": 0.0, "atoms_near": "N -0.34 -1.27 2.02; Ta 0.61 1.38 -2.13; N 1.14 1.29 2.05; Ta 1.68 -0.64 2.25; Ta -2.01 0.37 -2.03; Ta -2.17 -0.48 1.84; N -1.54 2.29 -1.20; Ta 2.43 1.76 0.40; N -3.05 -0.10 -0.14; C 2.60 0.75 -1.51; Ta 0.27 -3.03 0.99; N 2.21 -2.21 0.80; C -1.32 -3.12 -0.16; Ta -0.58 3.38 0.60; Ta 3.39 -0.92 -0.34; Ta -3.02 1.87 0.47"}, "moving_most_across_the_top": "the guest", "at_the_end": {"neighbours": {"N": {"count": 2, "shortest_Å": 2.16, "mean_Å": 2.25}, "Ta": {"count": 7, "shortest_Å": 2.68, "mean_Å": 2.92}}, "charge_e": 0.11, "volume_Å³": 21.4, "moment_μB": 0.0}, "jump_Å": 3.01, "neighbours_left_behind": 8, "other_atoms_that_moved_over_1_Å": ["N 1.7", "C 1.6", "N 1.3"], "band": [[0.0, 0.0], [0.1, 0.25], [0.1, 0.5], [0.1, 0.51], [0.1, 0.64], [0.1, 0.98], [0.5, 1.92], [1.3, 3.43], [2.1, 4.27], [2.7, 3.79], [3.0, 3.57]], "other_bands'_tops_eV": ["7.72"], "proposed_paths_that_gave_no_band": 3, "moved_with_spin": false, "rise_in_the_cell's_pressure_from_start_to_top_GPa": 2.11}}], "run_times": ["a search for paths on the learned potential PET-MAD-S 1.6 (113 atoms): 3,829 s on 16 vCPUs (Intel Xeon).", "r²SCAN relaxations and elastic bands in our DFT code, for a guest in a void, 16 runs (113 atoms): 22 to 88 s each on one H100.", "searches for saddles and their ends with a learned potential, and not DFT, 8 runs (113 atoms): 22 to 131 s each on one shared H100.", "a search for paths on the learned potential PET-MAD-S 1.6, 3 runs (113 atoms): 1,224 to 1,602 s each on 4 vCPUs (AMD EPYC, Intel Xeon).", "searches for lower electronic states, and single points in r²SCAN, PBEsol and RPBE, in our DFT code, 7 runs (112 to 113 atoms): 44 to 124 s each on one H100.", "r²SCAN relaxation of an element's crystal in our DFT code (2 atoms): 18 s on 8 vCPUs (AMD EPYC).", "PBEsol relaxation of an element's crystal in our DFT code (2 atoms): 12 s on 8 vCPUs (AMD EPYC).", "RPBE relaxation of an element's crystal in our DFT code (2 atoms): 16 s on 8 vCPUs (AMD EPYC).", "searches for lower electronic states, and single points in r²SCAN, PBEsol and RPBE, in our DFT code, 2 runs (112 atoms): 37 to 47 s each on one H200."]}